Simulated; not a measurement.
{"formula": "LuCu5", "space_group": "F-43m", "property": "surface energy and work function", "of": {"face": "(1 1 1)", "terminations": ["Cu, with Cu at 0.49 Å and Lu at 1.00 Å beneath it as cut", "3 Cu, with Lu at 1.50 Å beneath it as cut"]}, "method": {"name": "r²SCAN on a slab", "program": "our DFT code", "known_error": "In our r²SCAN tests, work functions were 0.2 eV too low on average and up to 0.7 (37 faces of 16 crystals), and five elements' mean surface energies within 21% of measurement; compounds' are untested."}, "notes": ["The surface stress is rough: in our test on one face of a metal, it went from 0.8 to 1.9 N/m with the mesh and the thickness.", "The cut breaks 43.6 Cu–Cu (2.42 to 2.86 Å) and 19.4 Lu–Cu (2.86 to 2.99 Å) bonds per nm², for the two new faces together.", "The slab's two sides differ, so its energy and stress are their means, and any pair of numbers is in the order of the terminations.", "The slab is bare and stoichiometric. A learned potential (PET-OMat) chose its cut and starting positions, from which r²SCAN relaxed it, with its middle held. A reconstruction may have been missed, and no other thickness was tried."], "values": {"mean_surface_energy_J_per_m2": 1.57, "work_function_eV": [4.43, 4.73], "mean_tensile_surface_stress_averaged_over_directions_N_per_m": 0.4, "outer_atoms_move_out_from_slab_middle_A": [{"Cu": -0.38}, {"Cu": -0.05}]}, "structure": {"cell": {"a": 6.906}, "sites": [["Lu", "4a", 0, 0, 0], ["Cu", "4c", 0.25, 0.25, 0.25], ["Cu", "16e", 0.624, 0.624, 0.624]], "relaxed_in": "r²SCAN", "starting_structure": "a calculated one from the Materials Project", "slab": {"atoms": 24, "thickness_A": 15.9, "surface_cell": {"a": 4.88, "b": 4.88, "gamma": 120.0}}}, "ground_state": {"method": "r²SCAN", "program": "our DFT code", "energy_above_hull_meV_per_atom": 0, "magnetic_order": "none"}, "notes_on_the_results": {"notes": ["Another cut of this face gives 1.64 J/m², as the mean of its two sides.", "The remaining notes are on the crystal's structure and ground state.", "An estimate puts this formula's other structure higher. It rests on a stored DFT result in VASP's r²SCAN, shifted by a fit to the scale of our DFT code's r²SCAN. Only the shift depends on a structure that a learned potential relaxed."]}, "run_times": {"this_property": ["The learned potential PET-OMat, first guess at the structure, which DFT may not use (6 atoms): 11 s on 4 vCPUs (AMD EPYC).", "The learned potential PET-OMat, screening and relaxations of candidate slabs, 3 runs (at most 112 atoms): from 43 s (1 face) to 2.8 min (7 faces) on 16 vCPUs (AMD EPYC), summing to 4.3 min.", "Our DFT code, r²SCAN relaxation in a fixed cell, 7 runs (cell with vacuum): from 15 s (24 atoms, 64 k-points, 4 steps) to 5.2 min (60 atoms, 32 k-points, 4 steps) on 16 vCPUs, summing to 13 min.", "Our DFT code, r²SCAN single point, 9 runs: from 16 s (24 atoms, 144 k-points, cell with vacuum) to 5.1 min (60 atoms, 72 k-points, cell with vacuum) on 16 vCPUs, summing to 13 min.", "Our DFT code, r²SCAN single point, 3 runs (6 atoms): from 2.4 min (2,448 k-points) to 4.5 min (2,592 k-points) on 4 vCPUs (Intel Xeon), summing to 9.6 min.", "Together these used 8.6 vCPU-hours.", "These runs were for 7 cuts of its faces together."]}}